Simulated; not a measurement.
{"formula": "La2O3", "space_group": "Ia-3", "property": "a dopant's or impurity's charge states, levels and formation energy", "of": {"defect": "P on O's site"}, "series": ["Guests on O's site in La2O3 (Ia-3)", "P on O's site in different crystals"], "results": {"r²SCAN": {"method": {"name": "r²SCAN supercell at one k-point, searched from several starting structures in PBEsol, corrected for its size, and set against HSE06's band edges, with the energies of the states that are stable or nearly so from a larger supercell of 160 atoms", "program": "VASP 6.6.1 for the supercells and the alignment of the band edges, and our DFT code for the host's permittivities, gap in HSE06 and competing phases, with our own scripts for the search, the relaxations and the size correction", "known_error": "As it's run here, 23 levels of single acceptors were 0.20 eV from measured ones on average, or 48% of their mean depth, and mostly too deep. It gave no value for 1 more, which may be the harder ones. The tests of the method as it's run here weren't blind: the calculation, and our rules for which values count, were refined after results on those cases had been seen, though nothing was fitted to them. With earlier builds and no larger supercell, a blind test missed our pass mark on 15 acceptors, whose depths were 0.20 eV from measured ones on average (75% of the mean depth), and mostly too large. Formation energies were checked only for 8 interstitial 3d metals in Si, and were 0.43 eV (16%) from measured ones on average, and mostly too low.", "formation_energies": "They are VASP's, all lowered by 0.16 eV, which is our DFT code's difference from it on single points at a charge of +5, each with its own elements. That is because VASP's PAW files here are lighter."}, "values": {"host_band_gap_in_HSE06_eV": 4.92, "stable_charges": [7, 5, 1, -1], "transition_levels": [{"charges": "+7/+5", "above_valence_band_eV": 1.74, "below_conduction_band_eV": 3.18}, {"charges": "+5/+1", "above_valence_band_eV": 2.47, "below_conduction_band_eV": 2.46}, {"charges": "+1/-1", "above_valence_band_eV": 3.17, "below_conduction_band_eV": 1.75}], "formation_energy_with_fermi_level_at_valence_band_top_eV": {"+7": -14.11, "+6": -12.05, "+5": -10.63, "+4": -7.86, "+3": -5.55, "+2": -2.57, "0": 2.78, "-1": 5.6}, "formation_energy_with_fermi_level_in_mid_gap_eV": 1.69, "growth_for_these_energies": {"favours_the_defect": "most", "chemical_potentials_from_elements_at_0_K_eV": {"P": -0.63, "O": -4.12}, "in_equilibrium_with": ["solid LaP from the Materials Project", "solid La₄P₃O₄ (structure by analogy)"]}, "capture_of_a_carrier": {"charge_before": -1, "captures": "hole", "zero_phonon_line_eV": 2.81, "relaxation_energy_eV": 0.92, "mean_phonon_energy_meV": 40, "huang_rhys_factor": 23.2, "classical_barrier_to_nonradiative_capture_eV": 0.97, "emission_peak_if_radiative_eV": 1.89, "emission_width_at_300_K_eV": 0.56}}, "bader_charges": {"method": "Bader's partition of r²SCAN's density in our DFT code, on VASP's structures and spins, in units of e. They are usually much smaller than formal charges.", "by_the_cell's_charge": {"+7": {"guest": 3.87, "atom_that_it_replaces": -1.4, "nearest_neighbours": [{"element": "O", "count": 4, "in_the_perfect_crystal": -1.4}]}, "+5": {"guest": 2.33, "atom_that_it_replaces": -1.4, "nearest_neighbours": [{"element": "O", "count": 3, "in_the_perfect_crystal": -1.4}]}, "+1": {"guest": -0.48, "atom_that_it_replaces": -1.4, "nearest_neighbours": [{"element": "O", "count": 1, "mean_charge": -1.44, "in_the_perfect_crystal": -1.4}]}, "−1": {"guest": -1.61, "atom_that_it_replaces": -1.4, "nearest_neighbours": [{"element": "La", "count": 4, "mean_charge": 1.98, "in_the_perfect_crystal": 2.1}, {"element": "O", "count": 2, "mean_charge": -1.38, "in_the_perfect_crystal": -1.4}]}}}, "second_code": {"method": "Our DFT code repeated the stable states in r²SCAN as single points on VASP's structures and spins, with its own PAW files and its own energies of the elements. It then searched each for a lower electronic state, with the spin free and the atoms held. The structures, the band edges, any change in a larger supercell and any hydrogen-like estimate are taken from the first calculation, so those aren't checked.", "levels_above_valence_band": {"(+7/+5)": {"VASP_eV": 1.74, "dft_eV": 1.77, "difference_as_percent_of_the_gap": 0.6}, "(+5/+1)": {"VASP_eV": 2.47, "dft_eV": 2.48, "difference_as_percent_of_the_gap": 0.1}, "(+1/−1)": {"VASP_eV": 3.17, "dft_eV": 3.17, "difference_as_percent_of_the_gap": 0.0}}, "formation_energy_from_the_elements_in_mid_gap": {"VASP_eV": 5.34, "dft_eV": 5.18, "difference_as_percent": -3.0}, "search_by_charge": {"+7": "It found no state more than 0.05 eV lower.", "+5": "It found no state more than 0.05 eV lower.", "+1": "It found no state more than 0.05 eV lower.", "−1": "It found no state more than 0.05 eV lower."}}, "g0w0": {"method": "Our DFT code ran G₀W₀ from r²SCAN, without spin–orbit coupling, on the host's own cell, with a k-mesh of 2×2×2, and on the defect's closed shells, with the supercell's 80 sites and one k-point. A closed shell's quasiparticle gives the level with the atoms held, and our own code corrects that for the cell's size, taking its charge as a point. VASP's energy of the relaxation that follows is added where an electron leaves, and subtracted where one arrives. A level that takes several electrons at once is the mean of its steps. These levels weren't converged in the cell's size or checked against measurements, and a d or f level can depend strongly on the functional from which G₀W₀ starts.", "host's_gap_eV": 5.26, "levels": {"(+7/+5)": {"r²SCAN's_level_as_percent_of_HSE06's_gap": 35, "no_value_in_G₀W₀": "Some of the charge went to a band."}, "(+5/+1)": {"r²SCAN's_level_as_percent_of_HSE06's_gap": 50, "G₀W₀'s_level_above_its_valence_band_eV": 2.66, "as_percent_of_its_gap": 51, "steps": [{"from_charge": 5, "to_charge": 4, "G₀W₀'s_level_with_the_atoms_held_eV": 3.85, "change_in_a_larger_supercell_eV": -0.07}, {"from_charge": 3, "to_charge": 4, "G₀W₀'s_level_with_the_atoms_held_eV": 1.11, "change_in_a_larger_supercell_eV": -0.19}, {"from_charge": 3, "to_charge": 2, "G₀W₀'s_level_with_the_atoms_held_eV": 4.27, "r²SCAN's_relaxation_energy_eV": 1.02, "change_in_a_larger_supercell_eV": -0.02}, {"from_charge": 1, "to_charge": 2, "G₀W₀'s_level_with_the_atoms_held_eV": 1.21, "r²SCAN's_relaxation_energy_eV": 0.81, "change_in_a_larger_supercell_eV": -0.05}]}, "(+1/−1)": {"r²SCAN's_level_as_percent_of_HSE06's_gap": 64, "G₀W₀'s_level_above_its_valence_band_eV": 3.44, "as_percent_of_its_gap": 65, "steps": [{"from_charge": 1, "to_charge": 0, "G₀W₀'s_level_with_the_atoms_held_eV": 5.04, "r²SCAN's_relaxation_energy_eV": 1.15, "change_in_a_larger_supercell_eV": -0.01}, {"from_charge": -1, "to_charge": 0, "G₀W₀'s_level_with_the_atoms_held_eV": 2.08, "r²SCAN's_relaxation_energy_eV": 0.92, "change_in_a_larger_supercell_eV": 0.01}]}}}}, "HSE06": {"method": {"name": "HSE06 supercell at one k-point, with the atoms relaxed from where r²SCAN left them after a search in PBEsol, and corrected for its size, with r²SCAN's changes of energy in a larger supercell of 160 atoms", "program": "Our DFT code, after the semilocal runs in VASP 6.6.1, with our own scripts for the search, the relaxations and the size correction", "known_error": "As it's run here, 22 levels of single acceptors were 0.12 eV from measured ones on average, or 29% of their mean depth. It gave no value for 2 more, which may be the harder ones. The tests of the method as it's run here weren't blind: the calculation, and our rules for which values count, were refined after results on those cases had been seen, though nothing was fitted to them."}, "values": {"host_band_gap_eV": 4.94, "stable_charges": [7, 5, 1, -1], "transition_levels": [{"charges": "+7/+5", "above_valence_band_eV": 1.91, "below_conduction_band_eV": 3.03}, {"charges": "+5/+1", "above_valence_band_eV": 2.59, "below_conduction_band_eV": 2.36}, {"charges": "+1/-1", "above_valence_band_eV": 3.27, "below_conduction_band_eV": 1.67}]}}, "DD-RSH-CAM": {"method": {"name": "DD-RSH-CAM supercell at one k-point, with the atoms relaxed from where r²SCAN left them after a search in PBEsol, and corrected for its size, with r²SCAN's changes of energy in a larger supercell of 160 atoms", "program": "Our DFT code, after the semilocal runs in VASP 6.6.1, with our own scripts for the search, the relaxations and the size correction", "known_error": "As it's run here, 20 levels of single acceptors were 0.53 eV from measured ones on average, or 122% of their mean depth, and mostly too deep. We count that as a miss. It gave no value for 4 more, which may be the harder ones. The tests of the method as it's run here weren't blind: the calculation, and our rules for which values count, were refined after results on those cases had been seen, though nothing was fitted to them."}, "values": {"host_band_gap_eV": 6.22, "stable_charges": [7, 6, 5, 1, -1], "transition_levels": [{"charges": "+7/+6", "above_valence_band_eV": 2.96, "below_conduction_band_eV": 3.26}, {"charges": "+6/+5", "above_valence_band_eV": 3.07, "below_conduction_band_eV": 3.15}, {"charges": "+5/+1", "above_valence_band_eV": 3.62, "below_conduction_band_eV": 2.6}, {"charges": "+1/-1", "above_valence_band_eV": 4.22, "below_conduction_band_eV": 2.0}]}}}, "formation_energy_from_the_elements_in_mid_gap": {"about": "The guest comes from its element at 0 K, and any atom that it replaces returns to its own, so no compound limits their chemical potentials. The Fermi level is in the middle of HSE06's gap, and each method has its own lowest charge there. The elements have r²SCAN's structures and magnetic orders in each method, but for weak moments and moves worth under 0.05 eV, and any change that r²SCAN found in a larger supercell is added in each. Unless it's noted otherwise, the r²SCAN and rev-vdW-DF2 values are VASP's, shifted by our DFT code's difference from it on single points in r²SCAN. The HSE06 value comes from the same code and supercells as its levels, with no dispersion forces. The rev-vdW-DF2 value comes from single points in VASP on r²SCAN's structures and spins, at each charge within 0.5 eV of the lowest in r²SCAN. HSE06's and rev-vdW-DF2's formation energies haven't been checked against measurements. The charge in mid-gap is +5 in r²SCAN, +5 in HSE06, +1 in rev-vdW-DF2.", "r²SCAN": {"program": "VASP, shifted towards our DFT code", "charge": 5, "energy_eV": 5.18}, "HSE06": {"program": "our DFT code", "charge": 5, "energy_eV": 4.5, "by_charge_with_fermi_level_at_valence_band_top_eV": {"+7": -11.7, "+5": -7.87, "+1": 2.48, "−1": 9.03}}, "rev-vdW-DF2": {"program": "VASP, shifted towards our DFT code", "charge": 1, "energy_eV": 5.29}, "agreement": {"on_the_sign": "they agree", "spread_eV": 0.79, "spread_as_percent_of_the_mean_size": 16}}, "explaining_quantities": {"about": "These are for the first supercell, and the charges that came out stable, except those whose energy is only an estimate. Each functional relaxes from the last one's structure, and stops once it's predicted to gain under 8 meV more (16 in r²SCAN, after its first step), so distances may be a few hundredths of an Å off its own minimum, or still the last one's. One k-point can split bonds that should be equal, by as much as 6% for a soft centre in a narrow gap, and so a splitting of that size doesn't show a real distortion. A guest's move off its site may be false too. Orbitals are Kohn–Sham ones at the supercell's one k-point, which misses the band edges, and count from that functional's own valence-band top with no correction for the cell's charge, so they aren't transition levels. The nearest atoms needn't all be bonded.", "host_band_edges_on_r²SCAN's_structure_with_the_mean_potentials_aligned": {"r²SCAN": {"valence_band_top_eV": 0.0, "conduction_band_bottom_eV": 3.9}, "HSE06": {"valence_band_top_eV": -0.68, "conduction_band_bottom_eV": 4.25}}, "host_static_permittivity_in_r²SCAN_principal_values": [17.3, 17.3, 17.3], "r²SCAN": {"moments_and_shares": "within VASP's atomic spheres", "nearest_atoms_of_the_replaced_atom_Å": {"La": [2.42, 2.42, 2.45, 2.5]}, "by_charge": {"+7": {"nearest_atoms_Å": {"O": [1.55, 1.55]}, "guest_off_its_site_Å": 2.53, "largest_move_of_a_host_atom_Å": 2.63, "the_cell's_moment_μB": 0, "highest_filled_orbital": {"eV": -0.08, "percent_on_the_guest": 0}, "lowest_empty_orbital": {"eV": 3.15, "percent_on_the_guest": 0}}, "+5": {"nearest_atoms_Å": {"O": [1.6, 1.6, 2.95]}, "guest_off_its_site_Å": 2.58, "largest_move_of_a_host_atom_Å": 1.12, "the_cell's_moment_μB": 0, "highest_filled_orbital": {"eV": 0.02, "percent_on_the_guest": 12}, "lowest_empty_orbital": {"eV": 3.34, "percent_on_the_guest": 3}}, "+1": {"nearest_atoms_Å": {"O": [1.75], "La": [2.78, 3.01, 3.02]}, "guest_off_its_site_Å": 1.77, "largest_move_of_a_host_atom_Å": 0.44, "the_cell's_moment_μB": 0, "highest_filled_orbital": {"eV": 1.21, "percent_on_the_guest": 41}, "lowest_empty_orbital": {"eV": 3.73, "percent_on_the_guest": 10}}, "-1": {"nearest_atoms_Å": {"La": [2.69, 2.69, 2.75, 3.18], "O": [3.04, 3.22, 3.36]}, "guest_off_its_site_Å": 0.78, "largest_move_of_a_host_atom_Å": 0.39, "the_cell's_moment_μB": 0, "highest_filled_orbital": {"eV": 1.65, "percent_on_the_guest": 43}, "lowest_empty_orbital": {"eV": 4.12, "percent_on_the_guest": 0}}}}, "HSE06": {"moments_and_shares": "Hirshfeld's and Voronoi's, in our DFT code", "nearest_atoms_of_the_replaced_atom_Å": {"La": [2.42, 2.43, 2.45, 2.5]}, "by_charge": {"+7": {"nearest_atoms_Å": {"O": [1.55]}, "guest_off_its_site_Å": 2.54, "largest_move_of_a_host_atom_Å": 2.62, "the_cell's_moment_μB": 0, "highest_filled_orbital": {"eV": -0.08, "percent_on_the_guest": 0}, "lowest_empty_orbital": {"eV": 4.2, "percent_on_the_guest": 1}}, "+5": {"nearest_atoms_Å": {"O": [2.94]}, "guest_off_its_site_Å": 2.57, "largest_move_of_a_host_atom_Å": 1.12, "the_cell's_moment_μB": 0, "highest_filled_orbital": {"eV": 0.14, "percent_on_the_guest": 26}, "lowest_empty_orbital": {"eV": 4.37, "percent_on_the_guest": 3}}, "+1": {"nearest_atoms_Å": {"O": [1.75], "La": [2.77, 2.99, 3.02]}, "guest_off_its_site_Å": 1.79, "largest_move_of_a_host_atom_Å": 0.41, "the_cell's_moment_μB": 0, "highest_filled_orbital": {"eV": 1.49, "percent_on_the_guest": 54}, "lowest_empty_orbital": {"eV": 4.77, "percent_on_the_guest": 23}}, "-1": {"nearest_atoms_Å": {"La": [2.68, 2.69, 2.74, 3.18], "O": [3.03, 3.21]}, "guest_off_its_site_Å": 0.77, "largest_move_of_a_host_atom_Å": 0.38, "the_cell's_moment_μB": 0, "highest_filled_orbital": {"eV": 2.02, "percent_on_the_guest": 56}, "lowest_empty_orbital": {"eV": 5.17, "percent_on_the_guest": 1}}}}, "DD-RSH-CAM": {"moments_and_shares": "Hirshfeld's and Voronoi's, in our DFT code", "nearest_atoms_of_the_replaced_atom_Å": {"La": [2.41, 2.43, 2.45, 2.49]}, "by_charge": {"+7": {"guest_off_its_site_Å": 2.55, "largest_move_of_a_host_atom_Å": 2.62, "the_cell's_moment_μB": 0, "highest_filled_orbital": {"eV": -0.07, "percent_on_the_guest": 0}, "lowest_empty_orbital": {"eV": 5.44, "percent_on_the_guest": 0}}, "+6": {"guest_off_its_site_Å": 2.61, "largest_move_of_a_host_atom_Å": 2.77, "the_cell's_moment_μB": 1, "moment_on_the_guest_μB": 0.02, "highest_filled_orbital": {"eV": 3.48, "percent_on_the_guest": 0}, "lowest_empty_orbital": {"eV": 5.62, "percent_on_the_guest": 0}}, "+5": {"nearest_atoms_Å": {"O": [2.94]}, "guest_off_its_site_Å": 2.57, "largest_move_of_a_host_atom_Å": 1.16, "the_cell's_moment_μB": 0, "highest_filled_orbital": {"eV": 0.43, "percent_on_the_guest": 36}, "lowest_empty_orbital": {"eV": 5.67, "percent_on_the_guest": 3}}, "+1": {"nearest_atoms_Å": {"O": [1.72], "La": [2.76, 3.0, 3.04]}, "guest_off_its_site_Å": 1.79, "largest_move_of_a_host_atom_Å": 0.41, "the_cell's_moment_μB": 0, "highest_filled_orbital": {"eV": 1.9, "percent_on_the_guest": 57}, "lowest_empty_orbital": {"eV": 6.11, "percent_on_the_guest": 20}}, "-1": {"nearest_atoms_Å": {"La": [2.68, 2.7, 2.75, 3.19], "O": [3.03, 3.23]}, "guest_off_its_site_Å": 0.78, "largest_move_of_a_host_atom_Å": 0.38, "the_cell's_moment_μB": 0, "highest_filled_orbital": {"eV": 2.39, "percent_on_the_guest": 58}, "lowest_empty_orbital": {"eV": 6.46, "percent_on_the_guest": 1}}}}}, "structure": {"host": {"relaxed_in": "r²SCAN", "relaxed_by": "our DFT code", "cell": {"a": 11.379}, "sites": [["La", "8a", 0, 0, 0], ["La", "24d", 0.2789, 0, 0.25], ["O", "48e", 0.102, 0.1393, 0.6285]], "starting_structure": "a calculated one from the Materials Project"}, "defect_in_r²SCAN": {"supercell_vectors_Å": [[0.0, 0.0, -11.379], [0.0, 11.379, 0.0], [11.379, 0.0, 0.0]], "the_16_nearest_atoms_from_the_guest_by_charge_Å": {"+7": [["O", -0.88, -0.85, -0.92], ["O", -0.87, 0.88, 0.92], ["O", 0.91, 0.93, -0.84], ["O", 0.9, -0.9, 0.89], ["O", 1.85, -1.69, -1.83], ["La", 3.12, -0.4, -0.45], ["La", 0.2, 3.2, 0.1], ["La", -3.2, -0.08, -0.1], ["La", 0.21, -0.06, 3.2], ["La", 0.32, -0.23, -3.24], ["La", 0.32, -3.22, -0.45], ["O", -1.3, -1.47, 3.94], ["O", -0.82, -4.2, 1.3], ["O", -1.28, 1.29, -4.08], ["O", -0.91, 4.12, -1.55], ["O", -3.93, -1.54, 1.59]], "+5": [["O", 0.71, -1.04, 0.98], ["O", -0.95, 0.84, 0.97], ["O", -0.95, -0.93, -0.89], ["O", 1.99, 1.48, 1.59], ["O", 1.98, -1.49, -1.61], ["La", 3.04, -0.05, 0.04], ["La", 0.45, -0.18, -3.04], ["La", 0.44, 3.05, 0.4], ["La", -3.14, -0.04, 0.04], ["La", 0.46, 0.11, 3.16], ["La", 0.42, -3.17, -0.33], ["O", -0.69, 4.04, -1.38], ["O", -1.14, 1.35, -3.95], ["O", -3.85, 1.42, -1.67], ["O", -1.14, -1.41, 4.06], ["O", -0.71, -4.2, 1.42]], "+1": [["O", -1.08, 1.16, 0.74], ["La", -0.06, 0.07, 2.77], ["La", 0.08, 2.87, -0.89], ["La", -0.18, -2.87, -0.94], ["La", -2.9, 0.28, -0.89], ["La", 2.91, -0.15, -0.95], ["O", 1.42, -1.63, -2.3], ["O", -1.82, -1.44, -2.19], ["O", 1.77, 1.51, -2.19], ["La", -0.04, 0.05, -3.32], ["O", -1.48, 1.74, -2.41], ["O", -1.53, -1.69, 3.36], ["O", 1.45, 1.79, 3.36], ["O", 1.59, -1.37, 3.66], ["O", -1.53, -3.99, 0.73], ["La", 2.53, -2.88, 2.06]], "-1": [["La", -0.91, 0.84, 2.38], ["La", 2.29, 0.47, -1.34], ["La", -0.76, -2.29, -1.31], ["O", -2.11, 2.12, 0.54], ["La", 1.7, -2.08, 1.69], ["O", 0.74, -1.08, -2.95], ["O", 0.95, 2.12, -2.42], ["O", -2.45, -0.78, -2.39], ["La", -0.68, 3.35, -0.97], ["O", 0.78, -0.65, 3.44], ["O", 3.45, -0.99, 0.41], ["O", 0.83, -3.59, 0.03], ["La", -0.75, 0.65, -3.59], ["La", -3.51, 0.96, -1.02], ["O", 3.4, 2.08, 0.0], ["O", -2.3, -1.01, 3.09]]}}}, "notes": {"on all the methods": ["Charges from +7 to −1 were calculated, in a supercell of 80 atoms whose images lie 11.4 Å apart. There, at one mean-value k-point, away from Γ, VASP relaxed 173 defect structures with PBEsol, and then, with r²SCAN, the best at each charge that the defect held. A relaxation stops, often at its first step in the second functional, once it is predicted to gain under 4 meV more in the first or 8 meV in the second (16 after its first step), and that gain is counted. One that runs out of steps may have up to 50 meV left. The size correction (after Kumagai and Oba) uses a static permittivity of 17.3. Of the structures in PBEsol, 80 began from random distortions, at charges of +7, +6, +5, +4, +3, +1, 0 and −1. Where PBEsol left other forms near the best there, the lowest few were relaxed in r²SCAN too. Last, 21 in PBEsol began from the best structure of a nearby charge. That stage found no clearly lower state that is counted. Since the first supercell's size can decide between close structures, two more of them, at a charge of +7, were relaxed in r²SCAN in a larger one too. No clearly lower state came of that.", "Only the nearest neighbours are listed, so longer bonds may be left out.", "Every value leaves out spin–orbit coupling, which in r²SCAN hardly changes the host's gap.", "The host was relaxed with its symmetry kept. On a coarser k-mesh that both codes took, VASP's gap with the supercell's PAW files differs from our DFT code's in HSE06 by +0.018 eV (+0.4%), and in DD-RSH-CAM by −0.001 eV (+0.0%).", "DD-RSH-CAM's share of exact exchange comes from the electronic permittivity in r²SCAN, and wasn't made self-consistent. Fitted to the screening in the random-phase approximation on r²SCAN's bands, its inverse range is 1.35 Å⁻¹.", "The search can still miss a lower structure. In 91 settled defects of a random sample, twelve further random starting structures at each charge that they held lowered the least energy at some Fermi level by over 0.1 eV in 11, in r²SCAN's first supercell. The median of those falls was 0.4 eV (17% of the gap), and the largest 1.9 eV. Counting unstable charges too, 27 of 424 states fell by over 0.1 eV. This record's values include no such further random structures.", "To scale any error here, 0.1 eV is 2% of this crystal's gap in HSE06. The tests and other runs of ours that the methods' notes cite mostly used earlier builds of the programs."], "on r²SCAN": ["Aligned by the mean electrostatic potential, HSE06's valence-band top lies 0.67 eV below r²SCAN's, and its conduction-band bottom 0.35 eV above r²SCAN's, whose gap is 3.90 eV with the supercell's settings. Unless it is said below, a deep level stays put while those edges move, so its depth changes by that edge's shift.", "With r²SCAN, VASP also relaxed the states that are stable or nearly so in a larger supercell, of 160 atoms whose images lie 16.1 Å apart, and corrected them likewise. That changed their energies by +0.79 eV at +7, +0.51 eV at +6, +0.30 eV at +5, +0.23 eV at +4, +0.04 eV at +3, +0.02 eV at +2, −0.03 eV at +1, −0.04 eV at 0 and −0.03 eV at −1. The results include those changes, while the structures and the relaxation that follows a capture are the first cell's. Any other charge takes the change of the nearest one that was repeated. Counting from the valence-band top, the first cell alone gave (+7/+5) at 1.98 eV; (+5/+1) at 2.55 eV; (+1/−1) at 3.17 eV. A still larger cell might move (+7/+5) and the formation energy by up to as much again, either way.", "The level (+7/+5) takes more than one electron at once (negative U), and there the charge +6 lies 0.32 eV higher. The level (+5/+1) takes more than one electron at once (negative U), and there the charge +4 lies 0.29 eV higher, +3 lies 0.14 eV higher and +2 lies 0.65 eV higher. The level (+1/−1) takes more than one electron at once (negative U), and there the charge 0 lies 0.36 eV higher.", "At a charge of −1, it has 4 La at 2.69 to 3.18 Å and 2 O at 3.04 to 3.22 Å, where O had 4 La at 2.42 to 2.50 Å and 1 O at 3.09 Å, and lies 0.8 Å off the site. At a charge of +1, it has 1 O at 1.75 Å, where O had 4 La at 2.42 to 2.50 Å (of which 4 La are now 2.78 to 4.35 Å away), and lies 1.8 Å off the site. At a charge of +5, it has 3 O at 1.60 Å, where O had 4 La at 2.42 to 2.50 Å (of which 4 La are now 3.04 to 5.23 Å away), and lies 2.6 Å off the site, and one O atom has moved 1.1 Å off its site.", "At a charge of +3 it or the atoms near it can rearrange, but the best such structure that was found misses being stable by 0.14 eV where it comes nearest: it has 2 O at 1.67 Å, where O had 4 La at 2.42 to 2.50 Å (of which 4 La are now 3.02 to 5.03 Å away), and lies 2.5 Å off the site.", "At a charge of −1 the defect can capture a hole from the valence-band top, which frees 2.81 eV. The atoms then move, by 5.1 amu^½ Å in mass-weighted distance, and give 0.92 eV to phonons, so the emission peaks at 1.89 eV. Of that relaxation, 0.31 eV is the correction for the cell's size, mostly for the ions' polarisation beyond it. The motion and its forces are only those within the cell. By the forces that set off that motion, the phonons' mean energy is 40 meV, and so the Huang–Rhys factor is 23. That makes the band 0.45 eV wide at half its height in the cold, and 0.56 eV at 300 K. The two states' parabolas cross 0.97 eV up, which is the classical barrier to capture without light. Any error in HSE06's gap passes into these energies. This capture is at the level (0/−1), 2.81 eV above the valence-band top and 2.11 eV below the conduction-band bottom. That isn't among the levels above, since the state at a charge of 0 misses being stable by 0.36 eV where it comes nearest. In that state, with one unpaired electron and 72% of the atoms' spin on one P and one O, it has 1 O at 2.38 Å and 3 La at 2.74 to 2.86 Å, where O had 4 La at 2.42 to 2.50 Å (of which 1 La is now 3.92 Å away), and lies 1.4 Å off the site. Stiff modes rule the phonons' mean energy, so the Huang–Rhys factor is a lower bound. The hole is taken from its band's edge, though by this method it first traps itself in this crystal, by 0.36 eV, which would lower the zero-phonon line by as much. In our tests of an earlier version of this method in GaN, emission peaks were 0.15 to 0.9 eV too low, or 4 to 26% of its gap.", "Much of the conduction-band bottom lies on La, whose 4f levels r²SCAN misplaces, so the defect's levels are less sure than usual. At a charge of +7 the correction for the cell's size is 4.9 eV. It takes the charge as a point, and hasn't been tested here at so high a charge, so what rests on that state is less sure than usual.", "O₂ is taken as no richer than at 1000 K and 1 bar, and all else is at 0 K. With the Fermi level less than 2.13 eV above the valence-band top its energy is below zero, so it would form until it had pushed the Fermi level back.", "The size correction reaches 4.9 eV in the first supercell, so the energy at a charge of +7, +6, +5 and +4 is less sure. HSE06 often makes so wide a gap too narrow, by a few tenths of an eV or, in the widest, by over 2 eV, so levels may lie further from one edge or both than is given, and one just inside the true gap may be missed. The edges' error also passes into the formation energies of charged states, and of those with a shallow or localised carrier.", "The chemical potentials rest on energies at 0 K in r²SCAN, by our DFT code, of the elements, the host and any competing phases, each relaxed within its symmetry and searched for lower magnetic states in small cells. Those phases were picked from lists of known and predicted crystals by earlier calculations and learned potentials' estimates, so one may have been missed. Unmeasured cells that seem to be only the host with a little of the guest weren't counted.", "The potentials depend on a compound of which our lists have no measured structure. If it isn't really so stable, the defect would usually cost less.", "At a charge of +5 and +7 it has moved so far that it is really an interstitial beside a vacancy."], "on HSE06": ["Our DFT code then relaxed the perfect cell and nine of the defect's structures in HSE06, on the same lattice. The perfect cell's atoms moved by up to 0.01 Å, which gained 0.01 eV, and the defect's structures were given the same moves beforehand. The valence-band top and the gap of 4.94 eV are HSE06's by our DFT code for the crystal's own cell, whose atoms were relaxed likewise, but on a k-mesh and with its symmetry kept. That widened the gap by 0.02 eV.", "At each structure's end our DFT code searched for a lower electronic state, with the net spin free. The atoms were held in that search, so it can miss a state that is lower only once they have moved. For the states that count it found none more than 0.03 eV lower.", "With r²SCAN, VASP also relaxed the states that are stable or nearly so in a larger supercell, of 160 atoms whose images lie 16.1 Å apart, and corrected them likewise. That changed their energies by +0.79 eV at +7, +0.51 eV at +6, +0.30 eV at +5, +0.23 eV at +4, +0.04 eV at +3, +0.02 eV at +2, −0.03 eV at +1, −0.04 eV at 0 and −0.03 eV at −1. HSE06 wasn't run in that cell, and its energies at those charges are given the same changes. A still larger cell might move a level by up to as much again, either way. Any other charge takes the change of the nearest one that was repeated.", "As the Fermi level rises through the gap, the defect's charge goes from +7 to +5, then +1, then −1. (+7/+5) lies 1.91 eV above the valence-band top and 3.03 eV below the conduction-band bottom. It takes more than one electron at once (negative U), and there the charge +6 lies 0.22 eV higher. (+5/+1) lies 2.59 eV above the valence-band top and 2.36 eV below the conduction-band bottom. It takes more than one electron at once (negative U), and there the charge +4 lies 0.24 eV higher, +3 lies 0.15 eV higher and +2 lies 0.78 eV higher. (+1/−1) lies 3.27 eV above the valence-band top and 1.67 eV below the conduction-band bottom. It takes more than one electron at once (negative U), and there the charge 0 lies 0.44 eV higher.", "Counting from the valence-band top, the study from r²SCAN's energies, in HSE06's gap of 4.92 eV on r²SCAN's structure, has (+7/+5) at 1.74 eV; (+5/+1) at 2.47 eV; (+1/−1) at 3.17 eV.", "At a charge of −1, it has 4 La at 2.68 to 3.18 Å and 2 O at 3.03 to 3.21 Å, where O had 4 La at 2.42 to 2.50 Å and 1 O at 3.09 Å, and lies 0.8 Å off the site. At a charge of +1, it has 1 O at 1.75 Å, where O had 4 La at 2.42 to 2.50 Å (of which 4 La are now 2.77 to 4.38 Å away), and lies 1.8 Å off the site.", "At a charge of +3 it can rearrange, but the best such structure that was found misses being stable by 0.15 eV where it comes nearest: it has 2 O at 1.66 Å, where O had 4 La at 2.42 to 2.50 Å (of which 4 La are now 3.01 to 5.06 Å away), and lies 2.5 Å off the site.", "The defect's own relaxation in HSE06 gained 0.04 eV at +7, 0.02 eV at +6, 0.02 eV at +5, 0.02 eV at +4, 0.03 eV at +3, 0.02 eV at +2, 0.02 eV at +1, 0.02 eV at 0 and 0.02 eV at −1.", "The following capture's numbers are only for information, and aren't settled, since one of its two states isn't counted as stable. At a charge of −1 the defect can capture a hole from the valence-band top, which frees 2.84 eV. The atoms then move, by 4.9 amu^½ Å in mass-weighted distance, and give 0.98 eV to phonons, so the emission peaks at 1.85 eV. Of that relaxation, 0.32 eV is the correction for the cell's size, mostly for the ions' polarisation beyond it. The motion and its forces are only those within the cell. By the forces that set off that motion, the phonons' mean energy is 39 meV, and so the Huang–Rhys factor is 25. That makes the band 0.46 eV wide at half its height in the cold, and 0.58 eV at 300 K. The two states' parabolas cross 0.87 eV up, which is the classical barrier to capture without light. Any error in HSE06's gap passes into these energies. This capture is at the level (0/−1), 2.84 eV above the valence-band top and 2.11 eV below the conduction-band bottom. That isn't among the levels above, since the state at a charge of 0 misses being stable by 0.44 eV where it comes nearest. In that state, with one unpaired electron and 66% of the atoms' spin on one P and one O, it has 1 O at 2.39 Å and 3 La at 2.73 to 2.86 Å, where O had 4 La at 2.42 to 2.50 Å (of which 1 La is now 3.93 Å away), and lies 1.4 Å off the site.", "Much of the conduction-band bottom lies on La, whose 4f levels r²SCAN misplaces, so the defect's levels are less sure than usual. At a charge of +7 the correction for the cell's size is 4.1 eV. It takes the charge as a point, and hasn't been tested here at so high a charge, so what rests on that state is less sure than usual.", "HSE06 often makes so wide a gap too narrow, by a few tenths of an eV or, in the widest, by over 2 eV, so levels may lie further from one edge or both than is given, and one just inside the true gap may be missed.", "At a charge of +5 and +7 it has moved so far that it is really an interstitial beside a vacancy."], "on DD-RSH-CAM": ["Our DFT code then relaxed the perfect cell and nine of the defect's structures in DD-RSH-CAM, on the same lattice. The perfect cell's atoms moved by up to 0.01 Å, which gained 0.02 eV, and the defect's structures were given the same moves beforehand. The valence-band top and the gap of 6.22 eV are DD-RSH-CAM's by our DFT code for the crystal's own cell, whose atoms were relaxed likewise, but on a k-mesh and with its symmetry kept. That widened the gap by 0.03 eV. DD-RSH-CAM's share of exact exchange falls from 100% at short range to 25% at long range, which is the inverse of the crystal's electronic permittivity, and is half way between at 0.4 Å.", "At each structure's end our DFT code searched for a lower electronic state, with the net spin free. The atoms were held in that search, so it can miss a state that is lower only once they have moved. For the states that count it found none more than 0.03 eV lower.", "With r²SCAN, VASP also relaxed the states that are stable or nearly so in a larger supercell, of 160 atoms whose images lie 16.1 Å apart, and corrected them likewise. That changed their energies by +0.79 eV at +7, +0.51 eV at +6, +0.30 eV at +5, +0.23 eV at +4, +0.04 eV at +3, +0.02 eV at +2, −0.03 eV at +1, −0.04 eV at 0 and −0.03 eV at −1. DD-RSH-CAM wasn't run in that cell, and its energies at those charges are given the same changes. A still larger cell might move a level by up to as much again, either way. Any other charge takes the change of the nearest one that was repeated.", "As the Fermi level rises through the gap, the defect's charge goes from +7 to +6, then +5, then +1, then −1. (+7/+6) lies 2.96 eV above the valence-band top and 3.26 eV below the conduction-band bottom. (+6/+5) lies 3.07 eV above the valence-band top and 3.15 eV below the conduction-band bottom. (+5/+1) lies 3.62 eV above the valence-band top and 2.60 eV below the conduction-band bottom. It takes more than one electron at once (negative U), and there the charge +4 lies 0.11 eV higher, +3 lies 0.27 eV higher and +2 lies 0.90 eV higher. (+1/−1) lies 4.22 eV above the valence-band top and 2.00 eV below the conduction-band bottom. It takes more than one electron at once (negative U), and there the charge 0 lies 0.48 eV higher.", "Counting from the valence-band top, the study from r²SCAN's energies, in HSE06's gap of 4.9 eV, has (+7/+5) at 1.74 eV; (+5/+1) at 2.47 eV; (+1/−1) at 3.17 eV. That puts (+7/+5) 3.18 eV, (+5/+1) 2.46 eV and (+1/−1) 1.75 eV below HSE06's conduction-band bottom.", "At a charge of −1, it has 4 La at 2.68 to 3.19 Å and 2 O at 3.03 to 3.23 Å, where O had 4 La at 2.41 to 2.49 Å and 1 O at 3.09 Å, and lies 0.8 Å off the site. At a charge of +1, it has 1 O at 1.72 Å, where O had 4 La at 2.41 to 2.49 Å (of which 4 La are now 2.76 to 4.38 Å away), and lies 1.8 Å off the site.", "At a charge of +3 it can rearrange, but the best such structure that was found misses being stable by 0.27 eV where it comes nearest: it has 2 O at 1.63 Å, where O had 4 La at 2.41 to 2.49 Å (of which 4 La are now 3.01 to 5.08 Å away), and lies 2.5 Å off the site.", "The defect's own relaxation in DD-RSH-CAM gained 0.15 eV at +7, 0.12 eV at +6, 0.09 eV at +5, 0.09 eV at +4, 0.10 eV at +3, 0.06 eV at +2, 0.05 eV at +1, 0.03 eV at 0 and 0.03 eV at −1.", "The following capture's numbers are only for information, and aren't settled, since one of its two states isn't counted as stable. At a charge of −1 the defect can capture a hole from the valence-band top, which frees 3.74 eV. The atoms then move, by 4.9 amu^½ Å in mass-weighted distance, and give 1.05 eV to phonons, so the emission peaks at 2.69 eV. Of that relaxation, 0.33 eV is the correction for the cell's size, mostly for the ions' polarisation beyond it. The motion and its forces are only those within the cell. By the forces that set off that motion, the phonons' mean energy is 41 meV, and so the Huang–Rhys factor is 26. That makes the band 0.49 eV wide at half its height in the cold, and 0.60 eV at 300 K. The two states' parabolas cross 1.7 eV up, which is the classical barrier to capture without light. Any error in DD-RSH-CAM's gap passes into these energies. This capture is at the level (0/−1), 3.74 eV above the valence-band top and 2.48 eV below the conduction-band bottom. That isn't among the levels above, since the state at a charge of 0 misses being stable by 0.48 eV where it comes nearest. In that state, with one unpaired electron and 69% of the atoms' spin on one P and one O, it has 1 O at 2.39 Å and 3 La at 2.73 to 2.88 Å, where O had 4 La at 2.41 to 2.49 Å (of which 1 La is now 3.94 Å away), and lies 1.4 Å off the site.", "Much of the conduction-band bottom lies on La, whose 4f levels r²SCAN misplaces, so the defect's levels are less sure than usual. At a charge of +7 the correction for the cell's size is 4.2 eV. It takes the charge as a point, and hasn't been tested here at so high a charge, so what rests on that state is less sure than usual.", "The charge +6 is stable by only 0.05 eV, which is within this method's error, so it may not be stable at all. In our tests on oxides of Zn, Cd or main-group metals, DD-RSH-CAM's gap was usually wider than the measured one, in nine of them by 0.7 eV on average. So this gap may be too wide, and levels may lie nearer one edge or both than is given.", "At a charge of +5, +6 and +7 it has moved so far that it is really an interstitial beside a vacancy."]}, "run_times": ["HSE06 single point, with a search for lower states, in our DFT code (80 atoms): 20 s on one H100.", "HSE06 relaxation, with a search for lower states, in our DFT code (80 atoms): 20 s on one H100.", "HSE06 band edges of the host in our DFT code (40 atoms): 65 s on 16 vCPUs (Intel Xeon).", "HSE06 relaxation of the host's own cell in our DFT code (40 atoms): 213 s on 8 vCPUs (Intel Xeon).", "HSE06 band edges of the host in our DFT code (40 atoms): 107 s on 8 vCPUs (AMD EPYC).", "HSE06 relaxation, with a search for lower states, in our DFT code, 9 runs (80 atoms): 719 to 3,782 s each on 8 vCPUs (AMD EPYC, Intel Xeon).", "DD-RSH-CAM single point, with a search for lower states, in our DFT code, 2 runs (80 atoms): 868 to 2,372 s each on 8 vCPUs (AMD EPYC, Intel Xeon).", "DD-RSH-CAM relaxation, with a search for lower states, in our DFT code, 10 runs (80 atoms): 792 to 7,081 s each on 8 vCPUs (AMD EPYC, Intel Xeon).", "DD-RSH-CAM band edges of the host in our DFT code (40 atoms): 56 s on 16 vCPUs (AMD EPYC).", "DD-RSH-CAM relaxation of the host's own cell in our DFT code (40 atoms): 200 s on 8 vCPUs (AMD EPYC).", "DD-RSH-CAM band edges of the host in our DFT code (40 atoms): 292 s on 8 vCPUs (Intel Xeon).", "HSE06 single point, with a search for lower states, in our DFT code (80 atoms): 3,079 s on 8 vCPUs (Intel Xeon).", "HSE06 single point of a reference in our DFT code, 2 runs (2 to 4 atoms): 10 to 20 s each on 8 vCPUs (AMD EPYC).", "r²SCAN single point, with a search for lower states, in our DFT code, 5 runs (80 atoms): 90 to 238 s each on 8 vCPUs (AMD EPYC, Intel Xeon).", "r²SCAN single point of a reference in our DFT code, 2 runs (2 to 4 atoms): 3 to 9 s each on 8 vCPUs (AMD EPYC).", "G₀W₀ of the host in our DFT code (40 atoms): 53 s on 16 vCPUs (AMD EPYC).", "G₀W₀ of a doped supercell in our DFT code, 5 runs (80 atoms): 128 to 262 s each on 16 vCPUs (AMD EPYC, Intel Xeon)."]}